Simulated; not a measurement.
{"formula": "NaAg5Cl6", "space_group": "C2/m", "property": "relaxed structure and formation energy", "method": {"name": "r²SCAN", "program": "dft", "known_error": "On oxides and halides in our tests, it missed measured formation enthalpies by 0.07 eV per atom and volumes by 1% on average. Its competing phases and elements may have used any of our builds. Put on one zero, their energies agreed within 0.13 meV per atom in nine of ten, but about one magnetic run in fifty ended in another state."}, "notes": ["A learned potential took the relaxation's first steps, and DFT finished it. No distortion of lower symmetry was looked for, except any that an order of spins or orbitals brings, so the crystal may be unstable against one.", "The hull is built from a list of measured and predicted phases of these elements, in the same method. Most of those were relaxed by a learned potential and then loosely by DFT, which in a few left the potential's cell as it was.", "In our tests the cohesive energies of 22 transition metals missed by 0.4 eV per atom on average, and a compound carries its elements' errors in proportion.", "A label such as Ag1 counts that element's sites, in the structure's order.", "The formation energy is relative to bcc Na, fcc Ag and Cl₂ molecules.", "Our list of phases has no other structure of this formula, so none was compared.", "r²SCAN puts Cu's and Ag's filled d levels too high, so such a compound's gap is typically 1 to 2 eV too narrow, and can close."], "structure": {"cell": {"a": 6.802, "b": 11.787, "c": 6.808, "beta": 109.47}, "sites": [["Na", "2a", 0, 0, 0], ["Ag", "2d", 0, 0.5, 0.5], ["Ag", "4g", 0, 0.3328, 0], ["Ag", "4h", 0, 0.1657, 0.5], ["Cl", "4i", 0.2516, 0, 0.7491], ["Cl", "8j", 0.2485, 0.3324, 0.7492]], "relaxed_in": "r²SCAN", "before_relaxation": {"source": "a calculated one from the Alexandria database", "space_group": "C2/m", "cell": {"a": 6.884, "b": 11.895, "c": 6.897, "beta": 109.79}, "sites": [["Na", "2a", 0, 0, 0], ["Ag", "2d", 0, 0.5, 0.5], ["Ag", "4g", 0, 0.3324, 0], ["Ag", "4h", 0, 0.165, 0.5], ["Cl", "4i", 0.2512, 0, 0.7485], ["Cl", "8j", 0.2458, 0.332, 0.7488]]}}, "values": {"formation_energy_eV_per_atom": -0.882, "energy_above_hull_meV_per_atom": 2, "cohesive_energy_eV_per_atom": 2.82, "band_gap_eV": 1.83, "gap_is_direct": false, "least_direct_gap_eV": 1.88, "density_g_per_cm3": 5.0, "volume_Å3_per_atom": 21.44, "magnetic_order": "none", "dimensions_of_bonding": 3, "is_polar": false, "nearest_neighbours_Å": {"Ag–Cl": 2.76, "Na–Cl": 2.79}, "neighbours": {"Na": "6 Cl at 2.79 Å [NaCl₆ octahedron]", "Ag1": "6 Cl (2 at 2.76 and 4 at 2.78 Å) [AgCl₆ octahedron]", "Ag2": "6 Cl (4 at 2.77 and 2 at 2.78 Å) [AgCl₆ octahedron]", "Ag3": "6 Cl (4 at 2.77 and 2 at 2.78 Å) [AgCl₆ octahedron]", "Cl1": "5 Ag (1 at 2.76, 2 at 2.77 and 2 at 2.78 Å) and 1 Na at 2.79 Å", "Cl2": "5 Ag (3 at 2.77 and 2 at 2.78 Å) and 1 Na at 2.79 Å"}, "shortest_distances_of_other_pairs_Å": {"Ag–Ag": 3.91, "Na–Ag": 3.92}, "lowest_mixture_of_other_formulas": [{"formula": "AgCl", "space_group": "Fm-3m", "share_of_atoms": 0.833, "formation_energy_eV_per_atom": -0.642, "structure_is_from": "the Materials Project"}, {"formula": "NaCl", "space_group": "Fm-3m", "share_of_atoms": 0.167, "formation_energy_eV_per_atom": -2.098, "structure_is_from": "the Materials Project"}], "energy_above_that_mixture_meV_per_atom": 2}, "notes_on_the_results": {"notes": ["Through its 6 Cl, Na shares edges with 12 Ag, and corners with 6 Ag. Through their 6 Cl, Ag1 and Ag3 each share edges with 2 Na and 10 Ag, and corners with 2 Na and 4 Ag (Ag–Cl–Ag 179°). Through its 6 Cl, Ag2 shares edges with 3 Na and 9 Ag, and corners with 6 Ag (Ag–Cl–Ag 179°).", "The relaxed crystal is itself among the listed phases, one from Alexandria.", "No moments survive from a start with parallel spins.", "The band gap is indirect, from a point near k = (0.4, 0, 0.36) to Γ. The least direct gap lies at Γ. Here k is in the reciprocal axes of the conventional cell."]}, "run_times": {"relaxation_and_ground_state": ["The learned potential PET-MAD, first guess at the structure, which DFT may not use (12 atoms): 7 s on 4 vCPUs (AMD EPYC).", "r²SCAN single point, 2 runs (12 atoms): 26 s (36 k-points, spin-polarised) and 35 s (180 k-points) on 4 vCPUs (Intel Xeon).", "r²SCAN relaxation (12 atoms, 36 k-points, 4 steps): 25 s on 4 vCPUs (Intel Xeon).", "r²SCAN single point with band energies (12 atoms, 36 k-points, bands at 68 k-points): 10 s on 16 vCPUs (Intel Xeon).", "r²SCAN single point with band energies, 2 runs (12 atoms, 36 k-points): 20 s (bands at 20 k-points) and 24 s (bands at 39 k-points) on 4 vCPUs (Intel Xeon).", "Together these used 12 vCPU-minutes."]}}